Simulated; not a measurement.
{"formula": "Mo2Se3S", "space_group": "P3m1", "property": "relaxed structure and formation energy", "method": {"name": "r²SCAN+rVV10", "program": "dft", "known_error": "On layered crystals in our tests, it missed measured formation enthalpies by 0.08 eV per atom and volumes by 1.9% on average. Its competing phases and elements may have used one too. Put on one zero, their energies agreed within 0.13 meV per atom in nine of ten, but about one magnetic run in fifty ended in another state."}, "notes": ["A learned potential took the relaxation's first steps, and DFT finished it. No distortion of lower symmetry was looked for, except any that an order of spins or orbitals brings, so the crystal may be unstable against one.", "The hull is built from a list of measured and predicted phases of these elements, in the same method. Most of those were relaxed by a learned potential and then loosely by DFT, which in a few left the potential's cell as it was.", "In our tests the cohesive energies of 22 transition metals missed by 0.4 eV per atom on average, and a compound carries its elements' errors in proportion.", "A label such as Mo1 counts that element's sites, in the structure's order.", "The formation energy is relative to bcc Mo, trigonal Se and orthorhombic S₈."], "caution": "Some of these results are doubtful; see the notes after them.", "values": {"formation_energy_eV_per_atom": -0.807, "energy_above_hull_meV_per_atom": 7, "cohesive_energy_eV_per_atom": 4.67, "band_gap_eV": 0.85, "gap_is_direct": false, "least_direct_gap_eV": 1.2, "density_g_per_cm3": 6.39, "volume_Å3_per_atom": 19.96, "magnetic_order": "none", "dimensions_of_bonding": 2, "is_polar": true, "nearest_neighbours_Å": {"Mo–S": 2.42, "Mo–Se": 2.52}, "neighbours": {"Mo1": "3 S at 2.42 Å, 3 Se at 2.53 Å and 6 Mo at 3.27 Å [MoS₃Se₃ trigonal prism]", "Mo2": "6 Se at 2.52 Å and 6 Mo at 3.27 Å [MoSe₆ trigonal prism]", "Se1": "3 Mo at 2.52 Å", "Se2": "3 Mo at 2.52 Å", "Se3": "3 Mo at 2.53 Å", "S": "3 Mo at 2.42 Å"}, "lowest_mixture_of_other_formulas": [{"formula": "Mo3Se4S2", "space_group": "Cmcm", "share_of_atoms": 0.75, "formation_energy_eV_per_atom": -0.834, "structure_is_from": "our own calculations"}, {"formula": "MoSe2", "space_group": "R3m", "share_of_atoms": 0.25, "formation_energy_eV_per_atom": -0.754, "structure_is_from": "the Materials Project"}], "energy_above_that_mixture_meV_per_atom": 7}, "structure": {"cell": {"a": 3.271, "c": 12.923}, "sites": [["Mo", "1a", 0, 0, 0], ["Mo", "1b", "1/3", "2/3", 0.4902], ["Se", "1a", 0, 0, 0.361], ["Se", "1a", 0, 0, 0.6193], ["Se", "1b", "1/3", "2/3", 0.8699], ["S", "1b", "1/3", "2/3", 0.117]], "relaxed_in": "r²SCAN+rVV10", "before_relaxation": {"source": "a calculated one from the Open Quantum Materials Database", "space_group": "P3m1", "cell": {"a": 3.289, "c": 13.313}, "sites": [["Mo", "1a", 0, 0, 0], ["Mo", "1b", "1/3", "2/3", 0.4949], ["Se", "1a", 0, 0, 0.368], ["Se", "1a", 0, 0, 0.6217], ["Se", "1b", "1/3", "2/3", 0.8724], ["S", "1b", "1/3", "2/3", 0.114]]}}, "notes_on_the_results": {"notes": ["Through its 3 Se and 3 S, Mo1 shares edges with 6 Mo. Through its 6 Se, Mo2 shares edges with 6 Mo.", "The strongest bonds, judged by their lengths, form layers, and the shortest contact between those is Se–S at 3.68 Å.", "Another structure of this formula, one from the Materials Project in space group P3m1 too but with its atoms arranged differently, lies 21 meV per atom above the crystal.", "No moments survive from a start with parallel spins.", "The band gap is indirect, from Γ to K. The least direct gap lies at K.", "At its size, the gap in r²SCAN+rVV10 is typically 20 to 40% too narrow, by our tests, and can be under half the real one."]}, "run_times": {"relaxation_and_ground_state": ["The learned potential PET-MAD, first guess at the structure, which DFT may not use (6 atoms): 12 s on 4 vCPUs (Intel Xeon).", "r²SCAN+rVV10 single point (6 atoms, 98 k-points, spin-polarised): 10 s on 4 vCPUs (AMD EPYC).", "r²SCAN+rVV10 relaxation, 2 runs (6 atoms, 98 k-points): 8 s (2 steps) and 13 s (7 steps) on 4 vCPUs (AMD EPYC).", "r²SCAN+rVV10 relaxation (6 atoms, 432 k-points, 4 steps): 11 s on 16 vCPUs (AMD EPYC).", "r²SCAN+rVV10 single point with band energies, 2 runs (6 atoms, 225 k-points): 6 s (bands at 12 k-points) and 11 s (bands at 123 k-points) on 4 vCPUs (AMD EPYC).", "Together these used 6.9 vCPU-minutes."]}}